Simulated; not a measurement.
{"formula": "C4H9CaCl2N3O11", "space_group": "P-1", "property": "relaxed structure and formation energy", "method": {"name": "r²SCAN+rVV10", "program": "dft", "known_error": "On molecular and organic crystals with hydrogen in our tests, none with a Hubbard U, it put 14 formation energies 0.1 eV per atom below their measured enthalpies, and made volumes 5% too small, on average. Its competing phases and elements may have used any of our builds. Put on one zero, their energies agreed within 0.13 meV per atom in nine of ten, but about one magnetic run in fifty ended in another state."}, "notes": ["The hull is built from a list of measured and predicted phases of these elements, in the same method. Most of those were relaxed by a learned potential and then loosely by DFT, which in a few left the potential's cell as it was.", "The formation energy leaves out zero-point energy, which matters with so much hydrogen, and in our tests those of compounds rich in N–H bonds lay 0.06 to 0.19 eV per atom below their measured enthalpies.", "The cohesive energy is relative to free atoms, and not to free molecules.", "An organic compound can lie far above the hull and still keep, since its bonds change only over high barriers.", "The groups are judged by their atoms' distances, and leave out bonds to metals.", "A label such as C1 counts that element's sites, in the structure's order.", "The formation energy is relative to fcc Ca, graphite, O₂ molecules, N₂ molecules, H₂ molecules and Cl₂ molecules.", "Our list of phases has no other structure of this formula, so none was compared.", "In a crystal of molecules, the gap in r²SCAN+rVV10 was typically 35 to 45% narrower than by G₀W₀ in our tests."], "values": {"formation_energy_eV_per_atom": -0.637, "energy_above_hull_meV_per_atom": 613, "cohesive_energy_eV_per_atom": 4.05, "band_gap_eV": 4.04, "gap_is_direct": false, "least_direct_gap_eV": 4.05, "density_g_per_cm3": 2.1, "volume_Å3_per_atom": 10.17, "magnetic_order": "none", "covalent_groups_of_non_metals_per_formula_unit": {"C4H5N3O": 1, "ClO4": 2, "H2O": 2}, "dimensions_of_bonding": 0, "is_polar": false, "nearest_neighbours_Å": {"O–H": 0.97, "N–H": 1.01, "C–H": 1.08, "C–O": 1.26, "C–N": 1.33, "O–Cl": 1.43, "Ca–O": 2.31}, "neighbours": {"Ca": "7 O at 2.31 to 2.66 Å and 1 N at 2.53 Å", "C1": "1 O at 1.26 Å and 2 N at 1.34 and 1.36 Å", "C2": "2 N at 1.33 and 1.35 Å and 1 C at 1.42 Å", "C3": "1 H at 1.08 Å, 1 C at 1.35 Å and 1 N at 1.36 Å (C–C–N 120°)", "C4": "1 H at 1.08 Å and 2 C at 1.35 and 1.42 Å (C–C–C 117°)", "O1": "1 C at 1.26 Å and 2 Ca at 2.31 and 2.52 Å", "O2, O6, O9, O10 and O11": "1 Cl at 1.43 to 1.45 Å", "O3 and O7": "2 H at 0.97 Å (104 to 107° apart) and 1 Ca at 2.37 to 2.40 Å", "O4, O5 and O8": "1 Cl at 1.45 to 1.47 Å and 1 Ca at 2.41 to 2.66 Å", "N1": "2 C at 1.34 and 1.35 Å (120° apart) and 1 Ca at 2.53 Å", "N2": "1 H at 1.02 Å and 2 C at 1.36 Å (C–N–C 121°)", "N3": "2 H at 1.01 Å (120° apart) and 1 C at 1.33 Å", "H1": "1 N at 1.02 Å, facing 1 O at 1.98 Å (N–H···O 161°)", "H2 and H6": "1 O at 0.97 Å, facing 1 O at 2.01 Å (O–H···O 140 to 145°)", "H3 and H5": "1 N at 1.01 Å, facing 1 O at 2.03 to 2.24 Å (N–H···O 140 to 150°)", "H4 and H8": "1 C at 1.08 Å", "H7 and H9": "1 O at 0.97 Å, facing 1 O at 1.91 to 1.97 Å (O–H···O 159 to 171°)", "Cl1 and Cl2": "4 O at 1.43 to 1.47 Å"}, "shortest_distances_of_other_pairs_Å": {"Ca–C": 2.92, "Ca–Ca": 3.93}, "lowest_mixture_of_other_formulas": [{"formula": "CO2", "space_group": "Pa-3", "share_of_atoms": 0.35, "formation_energy_eV_per_atom": -1.384, "structure_is_from": "the Materials Project"}, {"formula": "NH4Cl", "space_group": "P-43m", "share_of_atoms": 0.2, "formation_energy_eV_per_atom": -0.706, "structure_is_from": "the Materials Project"}, {"formula": "CaCl2·6H2O", "space_group": "P321", "share_of_atoms": 0.175, "formation_energy_eV_per_atom": -1.34, "structure_is_from": "the Materials Project"}, {"formula": "CaCl2·4H2O", "space_group": "P-1", "share_of_atoms": 0.125, "formation_energy_eV_per_atom": -1.446, "structure_is_from": "the Materials Project"}, {"formula": "CaCO3", "space_group": "Pnma", "share_of_atoms": 0.083, "formation_energy_eV_per_atom": -2.484, "structure_is_from": "the Materials Project"}, {"formula": "N2", "space_group": "P4_2/mnm", "share_of_atoms": 0.067, "formation_energy_eV_per_atom": -0.047, "structure_is_from": "the Materials Project"}], "energy_above_that_mixture_meV_per_atom": 613}, "measured": ["Measured at an unlisted temperature: a = 7.042 Å, b = 10.068 Å, c = 10.415 Å, α = 63.28°, β = 83.44° and γ = 86.87° (Marino et al., CrystEngComm, 2014; COD 7216236). The relaxed volume is 6.9% smaller. In the measured cell, the relaxed fractional coordinates put every atom but H within 0.24 Å of its measured place, and every H within 0.34 Å. A measured place of H is often rough, above all where it was found with X-rays, which hardly see H and put it too near the atom that it is bonded to.", "Measured: volume 10.92 Å³/atom (296 K, diffraction)."], "structure": {"cell": {"a": 6.835, "b": 9.754, "c": 10.332, "alpha": 62.86, "beta": 85.05, "gamma": 85.91}, "sites": [["Ca", "2i", 0.0197, 0.1162, 0.1112], ["C", "2i", 0.118, 0.2568, 0.7976], ["C", "2i", 0.2336, 0.4704, 0.8062], ["C", "2i", 0.2234, 0.4693, 0.5777], ["C", "2i", 0.2702, 0.5448, 0.6521], ["O", "2i", 0.0551, 0.1217, 0.8641], ["O", "2i", 0.1167, 0.2111, 0.4327], ["O", "2i", 0.1733, 0.891, 0.6837], ["O", "2i", 0.1585, 0.2931, 0.1783], ["O", "2i", 0.1953, 0.9157, 0.3487], ["O", "2i", 0.2572, 0.4515, 0.2754], ["O", "2i", 0.2967, 0.7854, 0.9819], ["O", "2i", 0.3715, 0.0191, 0.1216], ["O", "2i", 0.3729, 0.7474, 0.2681], ["O", "2i", 0.4352, 0.2178, 0.3207], ["O", "2i", 0.4553, 0.0994, 0.6613], ["N", "2i", 0.1572, 0.3294, 0.8749], ["N", "2i", 0.1441, 0.328, 0.6493], ["N", "2i", 0.2749, 0.5374, 0.8865], ["H", "2i", 0.1173, 0.2689, 0.5934], ["H", "2i", 0.1077, 0.8823, 0.6085], ["H", "2i", 0.2451, 0.4829, 0.9954], ["H", "2i", 0.2465, 0.5145, 0.4608], ["H", "2i", 0.3248, 0.6454, 0.839], ["H", "2i", 0.2855, 0.9542, 0.6367], ["H", "2i", 0.3091, 0.7477, 0.0856], ["H", "2i", 0.3343, 0.6567, 0.5977], ["H", "2i", 0.4075, 0.8521, 0.9373], ["Cl", "2i", 0.2444, 0.2937, 0.3033], ["Cl", "2i", 0.3732, 0.8936, 0.2716]], "relaxed_in": "r²SCAN+rVV10", "before_relaxation": {"source": "a measured one from the Crystallography Open Database", "space_group": "P-1", "cell": {"a": 7.042, "b": 10.068, "c": 10.415, "alpha": 63.28, "beta": 83.44, "gamma": 86.87}, "sites": [["Ca", "2i", 0.0215, 0.1123, 0.1134], ["C", "2i", 0.1231, 0.2485, 0.7977], ["C", "2i", 0.2215, 0.462, 0.8021], ["C", "2i", 0.2254, 0.4557, 0.5773], ["C", "2i", 0.2619, 0.5316, 0.649], ["O", "2i", 0.066, 0.1161, 0.8662], ["O", "2i", 0.1236, 0.2232, 0.4203], ["O", "2i", 0.1744, 0.9014, 0.6772], ["O", "2i", 0.1784, 0.2803, 0.1761], ["O", "2i", 0.1879, 0.9099, 0.3479], ["O", "2i", 0.258, 0.4526, 0.2526], ["O", "2i", 0.2833, 0.7857, 0.9744], ["O", "2i", 0.3584, 0.0123, 0.122], ["O", "2i", 0.3661, 0.7529, 0.2667], ["O", "2i", 0.4358, 0.2343, 0.3134], ["O", "2i", 0.4761, 0.0893, 0.6704], ["N", "2i", 0.1523, 0.3228, 0.8729], ["N", "2i", 0.1533, 0.3151, 0.6511], ["N", "2i", 0.2504, 0.533, 0.8791], ["H", "2i", 0.1267, 0.268, 0.6041], ["H", "2i", 0.135, 0.906, 0.591], ["H", "2i", 0.225, 0.4898, 0.9715], ["H", "2i", 0.249, 0.4987, 0.4772], ["H", "2i", 0.2946, 0.6221, 0.8366], ["H", "2i", 0.295, 0.951, 0.645], ["H", "2i", 0.296, 0.737, 0.075], ["H", "2i", 0.3122, 0.6271, 0.6003], ["H", "2i", 0.402, 0.838, 0.946], ["Cl", "2i", 0.2504, 0.2978, 0.2921], ["Cl", "2i", 0.3613, 0.8942, 0.2687]]}}, "notes_on_the_results": {"notes": ["DFT reaches this structure both by itself and after a learned potential has taken the relaxation's first steps. No distortion of lower symmetry was looked for, except any that an order of spins or orbitals brings, so the crystal may be unstable against one.", "Its volume ends 7% smaller than in the measured structure from which it began. The calculation leaves out thermal and zero-point expansion.", "Through its 7 O and 1 N, Ca shares edges with 1 Ca and 1 Cl, and a corner with 1 Cl. Through its 4 O, Cl1 shares a corner with 1 Ca. Through its 4 O, Cl2 shares an edge with 1 Ca. That count leaves out C.", "The strongest bonds, judged by their lengths, form separate Ca₂C₈O₂₂N₆H₁₈Cl₄ groups, and the shortest contact between those is O–H at 1.91 Å. Between atoms other than H it is O–O at 2.81 Å.", "The relaxed crystal is itself among the listed phases, and the Materials Project or the COD lists a sample in its space group.", "No moments survive from a start with parallel spins.", "The band gap is indirect, from the zone-boundary point k = (0.5, 0, 0) to a point near k = (0.21, 0.22, 0.12). The least direct gap lies at a point near k = (0.3, 0.28, 0.16). Here k is in the reciprocal axes of the conventional cell."]}, "run_times": {"relaxation_and_ground_state": ["The learned potential PET-MAD, first guess at the structure, which DFT may not use (60 atoms): 27 s on 4 vCPUs (Intel Xeon).", "r²SCAN+rVV10 single point, 2 runs (60 atoms, 24 k-points, spin-polarised): 16 to 18 s each on 16 vCPUs (AMD EPYC).", "r²SCAN+rVV10 relaxation, 4 runs (60 atoms): from 13 s (12 k-points, 5 steps) to 81 s (72 k-points, 2 steps) on 16 vCPUs, summing to 2.6 min.", "r²SCAN+rVV10 single point with band energies, 3 runs (60 atoms, 24 k-points): from 11 s (bands at 15 k-points) to 56 s (bands at 77 k-points) on 16 vCPUs, summing to 87 s.", "Together these used 76 vCPU-minutes."]}}